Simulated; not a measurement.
{"formula": "FeTe2", "space_group": "Pnnm", "property": "the gap in a hybrid whose exact exchange follows the crystal's screening at every distance", "method": {"name": "a range-separated dielectric-dependent hybrid, starting from the crystal as relaxed in r²SCAN", "program": "dft", "run_in": "DD-RSH-CAM with spin–orbit coupling", "in_general": "DD-RSH-CAM (Chen et al., 2018, Phys. Rev. Materials 2, 073803) has full exact exchange at short range, and at long range a share 1/ε∞, by r²SCAN. Elements beyond Ni bring spin–orbit coupling, except beside some lanthanides. Zero-point motion is omitted. On 37 semiconductors without O or Cu, at measured cells, its mean error was 0.16 eV, and plain HSE06's 0.22. Many oxides' gaps are 0.5 to 1 eV too wide. The DFT code gives the permittivity, the screening and the levels. Our own scripts fit the range, and find the band edges, taking levels between the k-mesh's points from a like hybrid of shorter range.", "caveats": ["Where a band edge is made of d levels whose shell isn't full, DD-RSH-CAM's gap can be far too wide: by 1 to 3 eV in the monoxides from MnO to NiO (Liu et al., 2020, J. Phys.: Condens. Matter 32, 015502). In our tests it is 0.7 eV too wide in TiO₂, whose shell is empty, and in LiCoO₂, whose cobalt has no moment, it is 6.5 eV where HSE06 gives 4.2.", "If this gap lies between the filled and the empty d levels of Fe, a hybrid may overstate it, since in pyrite HSE06 sets such levels over 1 eV farther apart than GW does (Zhang and Jiang, 2021, Front. Chem. 9, 747972)."]}, "notes": ["The DFT code calculated the crystal as relaxed in r²SCAN, with no atom moved, and made its orbitals self-consistent in the dielectric-dependent hybrid DD-RSH-CAM. Here its share of exact exchange falls from 100% at short range to 5.0% at long range, and the rest is PBE's. The share is half way down when two electrons are 0.35 Å apart.", "If this gap lies between the filled and the empty d levels of Fe, a hybrid may overstate it, since in pyrite HSE06 sets such levels over 1 eV farther apart than GW does (Zhang and Jiang, 2021, Front. Chem. 9, 747972).", "Where a band edge is made of d levels whose shell isn't full, DD-RSH-CAM's gap can be far too wide: by 1 to 3 eV in the monoxides from MnO to NiO (Liu et al., 2020, J. Phys.: Condens. Matter 32, 015502). In our tests it is 0.7 eV too wide in TiO₂, whose shell is empty, and in LiCoO₂, whose cobalt has no moment, it is 6.5 eV where HSE06 gives 4.2."], "values": {"band_gap_by_DD-RSH-CAM_in_eV": 0.84, "excess_of_the_least_direct_gap_over_the_band_gap_by_DD-RSH-CAM_in_eV": 0.54, "electronic_permittivity_by_r²SCAN": 20.01, "inverse_range_of_the_screening_in_Å⁻¹": 1.35}, "structure": {"cell": {"a": 5.246, "b": 6.246, "c": 3.88}, "sites": [["Fe", "2a", 0, 0, 0], ["Te", "4g", 0.2241, 0.363, 0]], "relaxed_in": "r²SCAN", "starting_structure": "a calculated one from the Materials Project"}, "notes_on_the_results": {"notes": ["The share at long range is the inverse of the electronic permittivity, which by perturbation theory in r²SCAN is 20.0, the mean of the principal values 17.2, 20.3 and 22.5.", "The inverse range, μ = 1.35 Å⁻¹, is fitted to the screening, as calculated at 520 wavevectors in the random-phase approximation on r²SCAN's bands.", "Band gap in DD-RSH-CAM, with spin–orbit coupling: 0.84 eV, indirect, from a point near k = (0.31, 0, 0) to a point near k = (0, 0, 0.43). The least direct gap is 1.38 eV, at a point near k = (0.31, 0, 0). Without the coupling the band gap is the same. Here k is in the reciprocal axes of the conventional cell."]}, "run_times": {"this_calculation": ["r²SCAN DFPT permittivity and Born charges with their ground state (6 atoms, 200 k-points, further k-points of its own for the field's response): 18 s on 16 vCPUs (AMD EPYC).", "RPA@r²SCAN dielectric matrix at one q-point with its ground state (6 atoms, 4 k-points, 1,141 empty bands, 150 eV screening cutoff): 9 s on 16 vCPUs (AMD EPYC).", "DD-RSH-CAM single point, 2 runs (6 atoms, 175 k-points): 34 to 50 s each on 16 vCPUs.", "DD-RSH-CAM's screened stand-in single point with band energies (6 atoms, 175 k-points, bands at 12 k-points): 6.0 min on 16 vCPUs (Intel Xeon).", "r²SCAN+SOC single point with band energies (6 atoms, 90 k-points, with a search for the band edges over many further k-points): 5 s on 16 vCPUs (AMD EPYC).", "DD-RSH-CAM+SOC single point (6 atoms, 175 k-points): 8.3 min on 16 vCPUs (AMD EPYC).", "DD-RSH-CAM's screened stand-in+SOC single point with band energies (6 atoms, 175 k-points, bands at 2 k-points): 7.0 min on 16 vCPUs (AMD EPYC).", "Together these used 6.2 vCPU-hours."]}}